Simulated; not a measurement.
{"material": "Pd₅In₃ on AlN(000-1)", "family": "contacts to nitride semiconductors", "design": {"semiconductor": "AlN", "face": "(000-1)", "contact": "Pd5In3"}, "name": "Pd₅In₃ on AlN(000-1)", "semiconductor": "AlN", "semiconductor_face": "(000-1)", "contact": "Pd5In3", "contact_structure": "relaxed from COD 1539292", "contact_space_group": "Pbam", "spin": "none, so any magnetic order is left out", "terminating_element": null, "segregated_element": null, "method": "Periodic cells of alternating semiconductor and contact, each with two interfaces and its own orientation of the contact, which takes the strain. The learned potential PET-MAD chose each cell's endings and arrangement. Our DFT code then relaxed all but the semiconductor's middle in r²SCAN (PAW, 480 eV). A barrier joins r²SCAN's Fermi level to the bulk's HSE06 band edges through the electrostatic potential in that middle, with spin–orbit coupling in the valence edge. It is the named face's, and the interface energy is the mean of that face's and the opposite one's. The interface energy is against the bulk semiconductor and the strained contact, whose strain energy is the learned potential's, at the chemical potentials given, which are in the middle of any range that is left free, and against the pure element for any added atoms. That with no reservoir has each cell at the potentials that favour it least, of those that the two crystals allow. A relaxation has settled once its forces are under 0.12 eV/Å and the next step promises under 0.03 eV, or once they are under 0.35 eV/Å and two steps have gained under 0.03 eV.", "check_against_measurements": {"summary": "This method failed its comparison with measurements on such contacts. Against published electron barriers of 13 contacts on GaN and AlN, it was 1.16 eV off (root mean square), though studies of n-type and p-type layers differ by more than that among themselves. Within one study, the difference between two contacts was 1.00 eV off, which is worse than the 0.42 eV of predicting none. AlGaN₂, BN, most compounds and interface energies are unchecked. That comparison came before the search was made to favour stoichiometric faces, and a rerun of most of its cases was still worse than predicting none. The calculated gaps of GaN and AlN are 3.15 and 5.61 eV, against a measured 3.43 (Liu et al., MRS Proceedings) and 6.02 (Physical Review B 82, 075208, 2010). So these values are this method's, and aren't known to be a real contact's.", "properties": {}}, "notes": ["with one cell, the barrier is that of the arrangement found, and another search could give a different one", "on this polar face the barrier is rough, as the potential's slope in the semiconductor's middle is followed in a straight line to the face", "every interface is clean and at 0 K; the search lets the outer 3 to 4 Å of each crystal mix, which for a reactive metal can take up most or all of the contact, as that may be only 11 Å thick", "the search is short and can miss the lowest arrangement, and the barriers have no image lowering or band bending", "the k-mesh is shifted to leave out the zone's centre, so states at a band's very edge aren't sampled; a negative barrier means that the Fermi level lies in the band, and its size is rough", "VASP supplied the band edges' small steps from the k-mesh to the true extrema, and the spin–orbit shift", "in choosing the cells, any more or less N than a stoichiometric face has was priced at whichever end of the semiconductor's range of chemical potentials favours it least", "the search could add or remove outer atoms, so the element that meets the contact needn't be the one that usually ends this face"], "electron_barrier_eV": 3.91, "hole_barrier_eV": 1.7, "hse06_band_gap_eV": 5.61, "interface_energy_J_per_m2": 2.14, "interface_energy_with_no_reservoir_J_per_m2": 2.25, "values_are": "means over the cells", "cells_without_a_result": 0, "barrier_standard_error_eV": 0.27, "barrier_standard_error_is": "from the 0.27 eV by which such a contact's cells usually scatter", "chemical_potentials_against_the_elements_eV": {"Al": -1.63, "N": -1.63, "Pd": -0.47, "In": -0.78}, "cells": [{"contact_face": "(010)", "contact_strains_percent": [-2.4, -4.9], "area_angstrom2": 66.8, "formula": "Al72In36N72Pd58", "electron_barrier_eV": 3.91, "hole_barrier_eV": 1.7, "interface_energy_J_per_m2": 2.14, "rough_electron_barrier_at_the_opposite_face_eV": 2.71, "k_mesh": [6, 2, 1], "largest_force_eV_per_angstrom": 0.104, "relaxation_settled": true, "thickest_mixed_layer_angstrom": 0.0, "contact_atoms": 94, "contact_atoms_over_3.6_angstrom_from_the_semiconductors": 76, "structure_from_the_learned_potential": {"lattice_angstrom": [[4.659, 2.69, 0.0], [-6.212, 10.759, 0.0], [0.667, -2.435, 46.187]], "species": ["Pd", "Pd", "Pd", "In", "In", "In", "In", "In", "In", "Pd", "Pd", "Pd", "Pd", "Pd", "Pd", "Pd", "Pd", "Al", "Al", "Al", "Al", "Al", "Al", "Al", "Al", "N", "N", "N", "N", "N", "N", "N", "N", "Al", "Al", "Al", "Al", "Al", "Al", "Al", "Al", "N", "N", "N", "N", "N", "N", "N", "N", "Al", "Al", "Al", "Al", "Al", "Al", "Al", "Al", "N", "N", "N", "N", "N", "N", "N", "N", "Al", "Al", "Al", "Al", "Al", "Al", "Al", "Al", "N", "N", "N", "N", "N", "N", "N", "N", "Al", "Al", "Al", "Al", "Al", "Al", "Al", "Al", "N", "N", "N", "N", "N", "N", "N", "N", "Al", "Al", "Al", "Al", "Al", "Al", "Al", "Al", "N", "N", "N", "N", "N", "N", "N", "N", "Al", "Al", "Al", "Al", "Al", "Al", "Al", "Al", "N", "N", "N", "N", "N", "N", "N", "N", "Al", "Al", "Al", "Al", "Al", "Al", "Al", "Al", "N", "N", "N", "N", "N", "N", "N", "N", "Al", "Al", "Al", "Al", "Al", "Al", "Al", "Al", "N", "N", "N", "N", "N", "N", "N", "N", "In", "In", "In", "Pd", "Pd", "In", "In", "Pd", "Pd", "Pd", "In", "Pd", "Pd", "Pd", "In", "In", "In", "Pd", "Pd", "Pd", "Pd", "Pd", "Pd", "In", "In", "In", "Pd", "Pd", "Pd", "In", "In", "In", "Pd", "Pd", "Pd", "Pd", "Pd", "Pd", "In", "In", "In", "Pd", "Pd", "Pd", "Pd", "Pd", "Pd", "In", "In", "In", "Pd", "Pd", "Pd", "Pd", "Pd", "Pd", "In", "In", "In", "Pd", "Pd", "Pd", "In", "In", "In", "Pd", "Pd", "Pd", "Pd", "Pd", "Pd", "In", "In", "In", "Pd", "Pd", "Pd"], "cartesian_positions_angstrom": [[-0.619, 6.829, -15.432], [1.4, 3.084, -15.293], [-2.844, 10.427, -15.281], [-0.993, 1.84, -14.909], [-5.121, 8.984, -14.904], [-2.965, 5.466, -14.846], [0.144, 4.919, -13.767], [-1.879, 8.423, -13.731], [-3.981, 12.056, -13.319], [4.586, 2.665, -12.883], [0.576, 9.153, -12.527], [1.947, 6.686, -12.523], [-1.676, 10.769, -12.477], [2.262, 3.935, -12.477], [-3.983, 9.356, -12.429], [-0.121, 2.658, -12.429], [-1.279, 6.413, -12.166], [0.001, -0.0, -10.322], [1.546, 8.066, -10.324], [-0.024, 10.76, -10.306], [3.095, 5.358, -10.302], [-3.096, 10.736, -10.264], [1.538, 2.71, -10.266], [-1.544, 8.092, -10.234], [0.031, 5.373, -10.233], [1.56, 0.901, -9.724], [-1.555, 6.273, -9.671], [0.004, 8.968, -9.669], [1.561, 6.279, -9.664], [-1.565, 11.666, -9.662], [-3.106, 8.946, -9.664], [3.11, 3.569, -9.662], [-0.016, 3.594, -9.662], [1.551, 0.896, -7.772], [-1.556, 11.66, -7.745], [3.108, 3.582, -7.744], [0.005, 8.97, -7.741], [1.56, 6.279, -7.738], [-3.113, 8.963, -7.736], [-1.553, 6.276, -7.728], [-0.005, 3.581, -7.734], [1.552, 2.684, -7.186], [-3.111, 10.76, -7.187], [-1.552, 8.07, -7.182], [0.002, 5.38, -7.181], [-6.206, 10.762, -7.18], [-3.104, 5.381, -7.174], [-0.004, 10.759, -7.173], [3.104, 5.375, -7.172], [-4.66, 8.07, -5.262], [-3.108, 10.761, -5.269], [1.553, 8.07, -5.26], [-1.552, 8.07, -5.262], [3.106, 5.377, -5.261], [0.002, 5.379, -5.262], [0.003, 0.001, -5.267], [1.554, 2.686, -5.268], [-1.555, 11.655, -4.69], [1.553, 0.896, -4.687], [-0.0, 8.965, -4.688], [-3.106, 8.966, -4.691], [1.553, 6.276, -4.688], [-1.552, 6.276, -4.69], [3.106, 3.584, -4.69], [0.001, 3.585, -4.691], [-1.553, 11.656, -2.781], [1.553, 0.897, -2.781], [0.0, 8.966, -2.781], [-3.106, 8.966, -2.781], [1.553, 6.276, -2.781], [-1.553, 6.276, -2.781], [3.106, 3.586, -2.781], [0.0, 3.586, -2.781], [-4.659, 8.069, -2.193], [-3.106, 10.759, -2.193], [1.553, 8.069, -2.193], [-1.553, 8.069, -2.193], [3.106, 5.38, -2.193], [0.0, 5.38, -2.193], [0.0, 0.0, -2.193], [1.553, 2.69, -2.193], [-4.659, 8.069, -0.294], [-3.106, 10.759, -0.294], [1.553, 8.069, -0.294], [-1.553, 8.069, -0.294], [3.106, 5.38, -0.294], [0.0, 5.38, -0.294], [0.0, 0.0, -0.294], [1.553, 2.69, -0.294], [-1.553, 11.656, 0.294], [1.553, 0.897, 0.294], [0.0, 8.966, 0.294], [-3.106, 8.966, 0.294], [1.553, 6.276, 0.294], [-1.553, 6.276, 0.294], [3.106, 3.586, 0.294], [0.0, 3.586, 0.294], [-1.553, 11.656, 2.193], [1.553, 0.897, 2.193], [0.0, 8.966, 2.193], [-3.106, 8.966, 2.193], [1.553, 6.276, 2.193], [-1.553, 6.276, 2.193], [3.106, 3.586, 2.193], [0.0, 3.586, 2.193], [-4.659, 8.069, 2.781], [-3.106, 10.759, 2.781], [1.553, 8.069, 2.781], [-1.553, 8.069, 2.781], [3.106, 5.38, 2.781], [0.0, 5.38, 2.781], [0.0, 0.0, 2.781], [1.553, 2.69, 2.781], [-4.66, 8.071, 4.684], [-3.104, 10.76, 4.686], [1.555, 8.069, 4.683], [-1.554, 8.072, 4.674], [3.109, 5.375, 4.683], [0.004, 5.378, 4.678], [-0.001, -0.001, 4.687], [1.558, 2.69, 4.684], [-1.554, 11.657, 5.283], [1.551, 0.898, 5.274], [-0.004, 8.965, 5.262], [-3.106, 8.967, 5.271], [1.557, 6.271, 5.266], [-1.546, 6.28, 5.254], [3.108, 3.585, 5.294], [0.003, 3.582, 5.268], [-1.542, 6.29, 7.148], [0.001, 3.585, 7.165], [-0.009, 8.962, 7.16], [1.549, 0.898, 7.173], [1.558, 6.276, 7.166], [-3.105, 8.962, 7.174], [-1.551, 11.649, 7.192], [3.111, 3.588, 7.208], [-3.095, 5.391, 7.696], [0.001, 5.374, 7.74], [0.008, 10.744, 7.752], [-3.119, 10.761, 7.76], [-1.556, 8.069, 7.769], [1.546, 2.687, 7.781], [-1.548, 2.703, 7.78], [-6.2, 10.753, 7.794], [-3.072, 5.42, 9.569], [-0.001, 5.381, 9.638], [-3.129, 10.747, 9.66], [-4.614, 8.014, 9.653], [1.535, 2.687, 9.681], [-1.565, 2.756, 9.687], [-6.173, 10.732, 9.701], [-1.561, 8.069, 9.707], [3.117, 3.605, 10.168], [-1.538, 11.597, 10.194], [1.514, 6.332, 10.183], [-1.538, 6.267, 10.227], [-3.12, 8.972, 10.236], [0.018, 8.905, 10.248], [0.017, 3.607, 10.305], [1.564, 0.918, 10.324], [0.578, 7.293, 11.99], [-1.361, 10.762, 12.192], [3.162, 3.749, 12.255], [-3.554, 9.181, 12.401], [-1.722, 5.925, 12.44], [-0.002, 3.93, 12.581], [-4.474, 11.668, 12.634], [2.274, 5.746, 13.665], [0.411, 9.376, 13.795], [-1.777, 12.894, 13.824], [-1.846, 8.046, 13.975], [1.779, 3.013, 14.532], [-0.007, 6.462, 14.903], [-2.31, 10.455, 14.899], [-2.42, 5.267, 15.269], [-4.54, 8.959, 15.302], [-0.519, 1.732, 15.278], [-2.424, 7.736, 16.588], [-4.474, 11.452, 16.429], [-0.246, 4.137, 16.48], [-0.081, 9.092, 16.615], [-2.104, 12.741, 16.647], [2.057, 5.529, 16.631], [-0.179, 6.62, 17.744], [-2.282, 10.256, 17.733], [1.899, 3.066, 17.729], [-2.453, 5.313, 18.125], [-4.544, 8.937, 18.134], [-0.376, 1.755, 18.152], [0.234, 9.28, 19.417], [-1.841, 12.873, 19.466], [2.308, 5.686, 19.46], [-2.088, 7.939, 19.443], [-4.157, 11.53, 19.424], [-0.013, 4.348, 19.437], [0.35, 6.96, 20.754], [-1.719, 10.538, 20.753], [2.417, 3.368, 20.778], [-1.924, 5.641, 21.076], [-3.996, 9.228, 21.077], [0.146, 2.052, 21.09], [0.521, 9.443, 22.277], [-1.546, 13.028, 22.302], [2.593, 5.86, 22.302], [-1.809, 8.098, 22.378], [-3.876, 11.684, 22.379], [0.262, 4.516, 22.378], [0.407, 6.989, 23.585], [-1.66, 10.57, 23.584], [2.479, 3.401, 23.594], [-1.981, 5.61, 23.907], [-4.047, 9.193, 23.908], [0.092, 2.022, 23.913], [0.255, 9.285, 25.251], [-1.816, 12.873, 25.259], [2.325, 5.703, 25.271], [-2.084, 7.936, 25.221], [-4.155, 11.524, 25.219], [-0.015, 4.354, 25.209], [-0.116, 6.684, 26.532], [-2.183, 10.27, 26.525], [1.953, 3.097, 26.528], [-2.514, 5.296, 26.924], [-4.579, 8.886, 26.911], [-0.447, 1.713, 26.926], [-2.364, 7.78, 28.031], [-4.43, 11.359, 28.028], [-0.288, 4.194, 27.993], [-0.026, 9.133, 28.232], [-2.088, 12.705, 28.237], [2.046, 5.541, 28.294], [-0.183, 6.696, 29.34], [-2.261, 10.22, 29.341], [1.931, 3.032, 29.335], [-2.475, 5.335, 29.798], [-4.592, 8.875, 29.787], [-0.393, 1.729, 29.797]]}, "structure_relaxed_in_r2scan": {"lattice_angstrom": [[4.659, 2.69, 0.0], [-6.212, 10.759, 0.0], [0.633, -2.448, 46.157]], "species": ["Pd", "Pd", "Pd", "In", "In", "In", "In", "In", "In", "Pd", "Pd", "Pd", "Pd", "Pd", "Pd", "Pd", "Pd", "Al", "Al", "Al", "Al", "Al", "Al", "Al", "Al", "N", "N", "N", "N", "N", "N", "N", "N", "Al", "Al", "Al", "Al", "Al", "Al", "Al", "Al", "N", "N", "N", "N", "N", "N", "N", "N", "Al", "Al", "Al", "Al", "Al", "Al", "Al", "Al", "N", "N", "N", "N", "N", "N", "N", "N", "Al", "Al", "Al", "Al", "Al", "Al", "Al", "Al", "N", "N", "N", "N", "N", "N", "N", "N", "Al", "Al", "Al", "Al", "Al", "Al", "Al", "Al", "N", "N", "N", "N", "N", "N", "N", "N", "Al", "Al", "Al", "Al", "Al", "Al", "Al", "Al", "N", "N", "N", "N", "N", "N", "N", "N", "Al", "Al", "Al", "Al", "Al", "Al", "Al", "Al", "N", "N", "N", "N", "N", "N", "N", "N", "Al", "Al", "Al", "Al", "Al", "Al", "Al", "Al", "N", "N", "N", "N", "N", "N", "N", "N", "Al", "Al", "Al", "Al", "Al", "Al", "Al", "Al", "N", "N", "N", "N", "N", "N", "N", "N", "In", "In", "In", "Pd", "Pd", "In", "In", "Pd", "Pd", "Pd", "In", "Pd", "Pd", "Pd", "In", "In", "In", "Pd", "Pd", "Pd", "Pd", "Pd", "Pd", "In", "In", "In", "Pd", "Pd", "Pd", "In", "In", "In", "Pd", "Pd", "Pd", "Pd", "Pd", "Pd", "In", "In", "In", "Pd", "Pd", "Pd", "Pd", "Pd", "Pd", "In", "In", "In", "Pd", "Pd", "Pd", "Pd", "Pd", "Pd", "In", "In", "In", "Pd", "Pd", "Pd", "In", "In", "In", "Pd", "Pd", "Pd", "Pd", "Pd", "Pd", "In", "In", "In", "Pd", "Pd", "Pd"], "cartesian_positions_angstrom": [[-0.596, 6.836, -15.422], [1.385, 3.113, -15.297], [-2.827, 10.404, -15.294], [-0.994, 1.853, -14.91], [-5.107, 8.978, -14.906], [-2.942, 5.478, -14.852], [0.138, 4.932, -13.712], [-1.87, 8.416, -13.698], [-3.955, 12.068, -13.31], [4.62, 2.674, -12.924], [0.586, 9.164, -12.558], [1.993, 6.688, -12.557], [-1.659, 10.786, -12.497], [2.29, 3.935, -12.499], [-3.968, 9.385, -12.44], [-0.081, 2.64, -12.44], [-1.276, 6.429, -12.126], [-0.001, 0.0, -10.364], [1.537, 8.062, -10.338], [-0.019, 10.756, -10.325], [3.091, 5.365, -10.324], [-3.102, 10.727, -10.287], [1.528, 2.71, -10.287], [-1.553, 8.103, -10.218], [0.03, 5.364, -10.217], [1.556, 0.899, -9.718], [-1.558, 6.274, -9.665], [0.001, 8.967, -9.651], [1.555, 6.279, -9.649], [-1.566, 11.666, -9.671], [-3.114, 8.944, -9.64], [3.108, 3.571, -9.67], [-0.023, 3.591, -9.641], [1.548, 0.894, -7.794], [-1.56, 11.66, -7.77], [3.106, 3.579, -7.769], [0.004, 8.971, -7.749], [1.559, 6.278, -7.748], [-3.118, 8.964, -7.742], [-1.555, 6.276, -7.743], [-0.008, 3.577, -7.743], [1.551, 2.682, -7.179], [-3.114, 10.762, -7.179], [-1.553, 8.069, -7.17], [-0.001, 5.38, -7.171], [-6.21, 10.761, -7.178], [-3.104, 5.382, -7.165], [-0.011, 10.76, -7.164], [3.101, 5.371, -7.164], [-4.665, 8.071, -5.265], [-3.111, 10.763, -5.274], [1.553, 8.07, -5.262], [-1.554, 8.07, -5.265], [3.104, 5.374, -5.265], [0.0, 5.378, -5.265], [0.001, 0.001, -5.275], [1.554, 2.684, -5.274], [-1.557, 11.657, -4.684], [1.551, 0.896, -4.682], [-0.001, 8.966, -4.682], [-3.108, 8.967, -4.686], [1.552, 6.276, -4.683], [-1.553, 6.276, -4.683], [3.104, 3.582, -4.684], [0.0, 3.584, -4.686], [-1.553, 11.656, -2.781], [1.553, 0.897, -2.781], [0.0, 8.966, -2.781], [-3.106, 8.966, -2.781], [1.553, 6.276, -2.781], [-1.553, 6.276, -2.781], [3.106, 3.586, -2.781], [0.0, 3.586, -2.781], [-4.659, 8.069, -2.193], [-3.106, 10.759, -2.193], [1.553, 8.069, -2.193], [-1.553, 8.069, -2.193], [3.106, 5.38, -2.193], [0.0, 5.38, -2.193], [0.0, 0.0, -2.193], [1.553, 2.69, -2.193], [-4.659, 8.069, -0.294], [-3.106, 10.759, -0.294], [1.553, 8.069, -0.294], [-1.553, 8.069, -0.294], [3.106, 5.38, -0.294], [0.0, 5.38, -0.294], [0.0, 0.0, -0.294], [1.553, 2.69, -0.294], [-1.553, 11.656, 0.294], [1.553, 0.897, 0.294], [0.0, 8.966, 0.294], [-3.106, 8.966, 0.294], [1.553, 6.276, 0.294], [-1.553, 6.276, 0.294], [3.106, 3.586, 0.294], [0.0, 3.586, 0.294], [-1.553, 11.656, 2.193], [1.553, 0.897, 2.193], [0.0, 8.966, 2.193], [-3.106, 8.966, 2.193], [1.553, 6.276, 2.193], [-1.553, 6.276, 2.193], [3.106, 3.586, 2.193], [0.0, 3.586, 2.193], [-4.659, 8.069, 2.781], [-3.106, 10.759, 2.781], [1.553, 8.069, 2.781], [-1.553, 8.069, 2.781], [3.106, 5.38, 2.781], [0.0, 5.38, 2.781], [0.0, 0.0, 2.781], [1.553, 2.69, 2.781], [-4.664, 8.069, 4.689], [-3.109, 10.757, 4.691], [1.55, 8.067, 4.688], [-1.559, 8.07, 4.678], [3.104, 5.373, 4.686], [-0.001, 5.376, 4.683], [-0.005, -0.004, 4.69], [1.553, 2.687, 4.689], [-1.558, 11.654, 5.278], [1.546, 0.895, 5.269], [-0.01, 8.963, 5.256], [-3.111, 8.964, 5.266], [1.553, 6.269, 5.26], [-1.551, 6.279, 5.248], [3.104, 3.582, 5.283], [-0.003, 3.58, 5.261], [-1.55, 6.286, 7.147], [-0.008, 3.58, 7.164], [-0.02, 8.956, 7.161], [1.542, 0.891, 7.175], [1.549, 6.268, 7.166], [-3.114, 8.956, 7.177], [-1.559, 11.644, 7.194], [3.104, 3.582, 7.2], [-3.104, 5.386, 7.681], [-0.01, 5.369, 7.725], [-0.002, 10.738, 7.746], [-3.126, 10.754, 7.75], [-1.567, 8.063, 7.762], [1.541, 2.684, 7.761], [-1.557, 2.694, 7.767], [-6.211, 10.749, 7.783], [-3.087, 5.412, 9.556], [-0.018, 5.376, 9.635], [-3.141, 10.738, 9.66], [-4.628, 8.005, 9.657], [1.524, 2.684, 9.667], [-1.578, 2.742, 9.685], [-6.189, 10.728, 9.7], [-1.577, 8.058, 9.712], [3.103, 3.597, 10.175], [-1.55, 11.589, 10.181], [1.499, 6.325, 10.156], [-1.559, 6.253, 10.21], [-3.138, 8.966, 10.228], [0.007, 8.892, 10.233], [0.003, 3.599, 10.269], [1.552, 0.914, 10.285], [0.626, 7.303, 11.991], [-1.369, 10.826, 12.212], [3.108, 3.714, 12.281], [-3.55, 9.226, 12.425], [-1.667, 5.918, 12.453], [-0.022, 3.859, 12.545], [-4.519, 11.7, 12.592], [2.238, 5.747, 13.671], [0.431, 9.385, 13.814], [-1.748, 12.912, 13.857], [-1.828, 8.054, 13.938], [1.775, 3.027, 14.576], [0.016, 6.542, 14.975], [-2.221, 10.449, 14.949], [-2.36, 5.272, 15.242], [-4.488, 8.994, 15.293], [-0.524, 1.756, 15.283], [-2.378, 7.751, 16.567], [-4.442, 11.483, 16.414], [-0.215, 4.159, 16.506], [-0.041, 9.117, 16.659], [-2.052, 12.765, 16.676], [2.091, 5.56, 16.665], [-0.156, 6.632, 17.769], [-2.267, 10.275, 17.737], [1.934, 3.082, 17.724], [-2.435, 5.334, 18.136], [-4.514, 8.943, 18.145], [-0.333, 1.777, 18.171], [0.26, 9.298, 19.443], [-1.809, 12.891, 19.475], [2.341, 5.701, 19.469], [-2.058, 7.96, 19.444], [-4.122, 11.544, 19.446], [0.017, 4.371, 19.46], [0.375, 6.975, 20.76], [-1.693, 10.554, 20.759], [2.441, 3.378, 20.791], [-1.899, 5.659, 21.08], [-3.968, 9.246, 21.086], [0.17, 2.066, 21.089], [0.532, 9.452, 22.286], [-1.538, 13.033, 22.299], [2.6, 5.867, 22.296], [-1.798, 8.105, 22.395], [-3.871, 11.691, 22.404], [0.27, 4.521, 22.395], [0.426, 6.999, 23.593], [-1.645, 10.581, 23.591], [2.493, 3.416, 23.607], [-1.964, 5.621, 23.906], [-4.032, 9.202, 23.916], [0.106, 2.037, 23.91], [0.262, 9.29, 25.246], [-1.812, 12.883, 25.238], [2.336, 5.715, 25.26], [-2.077, 7.941, 25.217], [-4.15, 11.531, 25.217], [-0.003, 4.365, 25.208], [-0.118, 6.69, 26.523], [-2.187, 10.271, 26.516], [1.953, 3.095, 26.522], [-2.522, 5.297, 26.936], [-4.594, 8.883, 26.916], [-0.452, 1.71, 26.932], [-2.371, 7.79, 27.993], [-4.429, 11.354, 27.993], [-0.282, 4.2, 27.957], [-0.047, 9.13, 28.228], [-2.109, 12.697, 28.22], [2.032, 5.535, 28.282], [-0.208, 6.688, 29.348], [-2.289, 10.212, 29.376], [1.908, 3.02, 29.348], [-2.495, 5.315, 29.784], [-4.626, 8.866, 29.775], [-0.422, 1.726, 29.783]]}}], "notes_on_the_results": {"notes": ["the search could add or remove atoms at the chemical potentials given, as if from a reservoir, and the interface energy includes what that gained; had the two crystals been their only source, with pure elements left over, the same cells would give 2.25 J/m², or less if those elements reacted in turn"]}, "run_times": ["structure search with the learned potential PET-MAD (238 atoms): 1,180 s on 16 vCPUs (AMD EPYC).", "r²SCAN relaxation in our DFT code (238 atoms): 1,031 s on 16 vCPUs (AMD EPYC).", "r²SCAN single point in our DFT code (238 atoms): 1,426 s on 16 vCPUs (AMD EPYC)."]}